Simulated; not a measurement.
{"formula": "Mg3Al2N4", "space_group": "C2/c", "property": "phonon spectrum", "method": {"name": "harmonic phonons by finite displacements in r²SCAN", "program": "The DFT code for the forces and phonopy 4.13 for the interpolation, with our own scripts for the force constants and sums", "known_error": "In our tests of r²SCAN on insulators without moments, the highest optical frequency at Γ, without any longitudinal shift, was typically 1.3% from the measured one (91 crystals) and the entropy at 298 K 1.2% (62), with nine in ten within about 6 and 4%, but one soft polar mode was 30% too low."}, "notes": ["The force constants are from frozen waves at 6 distinct wavevectors, on a superlattice that is at least 10 Å across.", "The LO–TO splitting is from Born charges and ε∞ found by perturbation theory with r²SCAN.", "The optical frequencies at Γ are without the shift of the longitudinal modes.", "The sums over the modes are given whether or not the crystal survives to each temperature, and leave out anharmonicity and thermal expansion.", "An instability between the calculated wavevectors could be missed, as could a weak one to a uniform strain.", "The Debye temperature is that of a Debye spectrum with the same mean frequency, and can lie far from the usual one, which rests on the sound waves.", "The dispersion's lines are in the reciprocal axes of the conventional cell, and run from Γ up to the wave that doubles the primitive cell. A point with * is interpolated, which is least sure for the lowest branches, and can make a real mode imaginary. At ζ = 0 the longitudinal modes have their shift for that direction.", "Wavevectors q are in the reciprocal axes of the conventional cell.", "The remaining notes are on the crystal's structure and ground state.", "The gap in r²SCAN is typically 20 to 30% too narrow, by our tests."], "structure": {"cell": {"a": 9.879, "b": 7.23, "c": 5.436, "beta": 90.19}, "sites": [["Mg", "4e", 0, 0.0986, 0.25], ["Mg", "8f", 0.1121, 0.3748, 0.0308], ["Al", "8f", 0.19, 0.1241, 0.6067], ["N", "8f", 0.1195, 0.3364, 0.4348], ["N", "8f", 0.1419, 0.0909, 0.9338]], "relaxed_in": "r²SCAN", "starting_structure": "a calculated one from the Alexandria database"}, "values": {"has_imaginary_modes": false, "highest_frequency_cm-1": 867, "optical_frequencies_at_gamma_cm-1": [147, 155, 181, 183, 223, 230, 247, 251, 267, 278, 279, 298, 312, 318, 318, 339, 347, 358, 361, 363, 380, 384, 409, 413, 418, 424, 458, 459, 461, 471, 493, 497, 527, 541, 541, 565, 579, 582, 584, 599, 621, 631, 654, 656, 687, 700, 705, 734, 752, 769, 799], "highest_longitudinal_frequency_at_gamma_cm-1": 867, "frequencies_at_zone_boundary_cm-1": {"q = (1/2, 1/2, 0)": [110, 130, 146, 157, 176, 181, 222, 223, 226, 230, 249, 253, 282, 289, 296, 300, 309, 325, 335, 342, 358, 363, 377, 381, 394, 401, 404, 413, 437, 450, 451, 474, 475, 497, 498, 507, 544, 546, 562, 585, 599, 600, 624, 634, 649, 650, 672, 691, 723, 730, 738, 761, 798, 828], "q = (1/2, 1/2, 1/2)": [139, 151, 152, 162, 174, 199, 200, 204, 216, 238, 244, 262, 275, 278, 278, 306, 328, 343, 353, 362, 367, 369, 376, 383, 391, 410, 413, 423, 438, 442, 455, 456, 464, 469, 494, 514, 514, 527, 563, 585, 604, 618, 623, 637, 640, 641, 672, 680, 704, 722, 765, 796, 810, 824], "q = (1, 0, 1/2)": [140, 140, 148, 148, 186, 186, 203, 203, 237, 237, 273, 273, 285, 285, 312, 312, 330, 330, 348, 348, 359, 359, 387, 387, 392, 392, 426, 426, 446, 446, 466, 466, 469, 469, 521, 521, 526, 526, 562, 562, 600, 600, 629, 629, 640, 640, 681, 681, 714, 714, 782, 782, 805, 805], "q = (0, 0, 1/2)": [140, 140, 169, 169, 184, 184, 192, 192, 206, 206, 241, 241, 265, 265, 283, 283, 326, 326, 346, 346, 369, 369, 383, 383, 408, 408, 420, 420, 438, 438, 460, 460, 480, 480, 509, 509, 539, 539, 577, 577, 605, 605, 617, 617, 634, 634, 679, 679, 710, 710, 761, 761, 837, 837], "q = (1, 0, 0)": [142, 145, 167, 174, 206, 208, 208, 211, 220, 221, 222, 250, 262, 270, 294, 301, 301, 330, 348, 357, 371, 378, 385, 387, 401, 417, 417, 417, 432, 452, 457, 475, 476, 493, 496, 521, 553, 556, 559, 582, 586, 593, 608, 649, 652, 657, 682, 691, 694, 728, 755, 766, 768, 809]}, "dispersion_cm-1": {"(ζ, 0, 0)": {"ζ = 0": [0, 0, 0, 155, 181, 183, 202, 223, 230, 249, 251, 268, 278, 279, 298, 312, 318, 321, 339, 347, 358, 363, 380, 384, 406, 409, 418, 424, 456, 459, 461, 465, 471, 497, 501, 527, 541, 541, 565, 579, 583, 584, 621, 631, 654, 656, 687, 700, 705, 732, 752, 769, 774, 799], "ζ = 1/2*": [99, 105, 123, 150, 168, 194, 204, 226, 231, 244, 246, 264, 275, 284, 293, 305, 306, 314, 327, 352, 361, 377, 386, 393, 406, 416, 417, 437, 445, 447, 453, 476, 481, 485, 489, 525, 545, 548, 559, 570, 593, 600, 618, 639, 646, 666, 668, 702, 702, 730, 753, 769, 771, 804], "ζ = 1": [142, 145, 167, 174, 206, 208, 208, 211, 220, 221, 222, 250, 262, 270, 294, 301, 301, 330, 348, 357, 371, 378, 385, 387, 401, 417, 417, 417, 432, 452, 457, 475, 476, 493, 496, 521, 553, 556, 559, 582, 586, 593, 608, 649, 652, 657, 682, 691, 694, 728, 755, 766, 768, 809]}, "(0, ζ, 0)": {"ζ = 0": [0, 0, 0, 147, 157, 181, 183, 223, 230, 247, 255, 267, 278, 279, 298, 312, 318, 318, 344, 347, 358, 361, 367, 380, 384, 413, 418, 424, 427, 458, 461, 461, 471, 493, 497, 527, 541, 542, 565, 579, 582, 599, 619, 631, 654, 656, 685, 687, 705, 732, 734, 752, 799, 850], "ζ = 1/2*": [104, 148, 149, 154, 162, 195, 195, 221, 223, 247, 250, 254, 256, 274, 297, 305, 327, 331, 334, 353, 355, 365, 367, 382, 391, 407, 410, 421, 427, 449, 460, 461, 475, 480, 507, 509, 542, 548, 562, 578, 601, 621, 625, 630, 647, 647, 665, 703, 716, 730, 737, 762, 790, 835], "ζ = 1": [142, 145, 167, 174, 206, 208, 208, 211, 220, 221, 222, 250, 262, 270, 294, 301, 301, 330, 348, 357, 371, 378, 385, 387, 401, 417, 417, 417, 432, 452, 457, 475, 476, 493, 496, 521, 553, 556, 559, 582, 586, 593, 608, 649, 652, 657, 682, 691, 694, 728, 755, 766, 768, 809]}, "(0, 0, ζ)": {"ζ = 0": [0, 0, 0, 148, 155, 181, 183, 223, 230, 248, 251, 268, 278, 279, 298, 312, 318, 339, 342, 347, 358, 363, 380, 384, 385, 409, 418, 423, 424, 459, 461, 462, 471, 497, 519, 527, 541, 541, 565, 579, 584, 599, 616, 621, 631, 654, 660, 687, 700, 705, 752, 769, 799, 867], "ζ = 1/4*": [93, 94, 126, 147, 148, 187, 197, 215, 220, 229, 247, 257, 258, 285, 293, 297, 319, 334, 339, 341, 363, 369, 384, 385, 398, 399, 413, 428, 441, 451, 459, 467, 479, 487, 503, 520, 536, 539, 567, 583, 597, 604, 615, 618, 639, 642, 665, 687, 702, 707, 756, 768, 810, 859], "ζ = 1/2": [140, 140, 169, 169, 184, 184, 192, 192, 206, 206, 241, 241, 265, 265, 283, 283, 326, 326, 346, 346, 369, 369, 383, 383, 408, 408, 420, 420, 438, 438, 460, 460, 480, 480, 509, 509, 539, 539, 577, 577, 605, 605, 617, 617, 634, 634, 679, 679, 710, 710, 761, 761, 837, 837]}}, "density_of_states": {"bin_width_cm-1": 50, "percent_of_modes": [0, 1, 4, 7, 8, 8, 8, 10, 9, 8, 6, 5, 9, 5, 3, 4, 3, 0]}, "mean_frequency_cm-1": 437, "mean_frequency_by_element_cm-1": {"Mg": 306, "Al": 448, "N": 530}, "debye_temperature_of_the_mean_frequency_K": 839, "widest_gap_cm-1": 0, "zero_point_energy_meV_per_atom": 81.3, "vibrational_free_energy_meV_per_atom": {"50 K": 81, "100 K": 81, "200 K": 76, "298 K": 65, "600 K": -2, "1000 K": -144}, "vibrational_entropy_J_per_K_mol_atoms": {"50 K": 0.3, "100 K": 2.0, "200 K": 7.8, "298 K": 13.7, "600 K": 27.9, "1000 K": 39.8}, "isochoric_heat_capacity_J_per_K_mol_atoms": {"50 K": 1.0, "100 K": 4.7, "200 K": 12.4, "298 K": 17.2, "600 K": 22.5, "1000 K": 24.0}, "isochoric_specific_heat_at_298_K_J_per_g_K": 0.848, "mean_on_site_force_constant_N_per_m": {"Mg": 157, "Al": 375, "N": 257}, "rms_displacement_along_one_axis_at_298_K_Å": {"Mg": 0.078, "Al": 0.06, "N": 0.067}, "rms_displacement_along_one_axis_at_0_K_Å": {"Mg": 0.052, "Al": 0.042, "N": 0.052}, "rms_displacement_by_axis_at_298_K_Å": {"Mg": {"a": 0.088, "b": 0.068, "c": 0.078}, "Al": {"a": 0.062, "b": 0.06, "c": 0.059}, "N": {"a": 0.072, "b": 0.063, "c": 0.067}}}, "ground_state": {"method": "r²SCAN", "program": "dft", "energy_above_hull_meV_per_atom": 97, "magnetic_order": "none"}, "notes_on_the_results": {"notes": ["The zone's boundary is listed only where a wave doubles the cell. The softest mode there has 39% of its kinetic energy on Mg, 31% on Al and 31% on N.", "The spectrum has no gap wider than 6 cm⁻¹."]}, "run_times": {"this_property": ["r²SCAN single point (18 atoms, 96 k-points): 12 s on 4 vCPUs (AMD EPYC).", "r²SCAN single point, 124 runs: from 7 s (18 atoms, 96 k-points) to 36 s (36 atoms, 48 k-points) on 16 vCPUs, summing to 35 min.", "r²SCAN DFPT permittivity and Born charges with their ground state (18 atoms, 50 k-points, further k-points of its own for the field's response): 16 s on 16 vCPUs (AMD EPYC).", "phonopy, phonon spectrum and thermal properties from given force constants (18 atoms): 7 s on 4 vCPUs (AMD EPYC).", "phonopy, phonon density of states from given force constants (18 atoms): 4 s on 4 vCPUs (AMD EPYC).", "phonopy, phonon dispersion from given force constants (18 atoms): 2 s on 4 vCPUs (AMD EPYC).", "Together these used 9.5 vCPU-hours."]}}